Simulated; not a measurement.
{"formula": "PdCrO2", "space_group": "R-3m", "property": "the elastic constants, and the bulk, shear and Young's moduli", "method": {"name": "small strains, starting from the crystal as relaxed in PBE+U (U = 2.8 eV on Cr)", "program": "our DFT code", "run_in": "PBE+U", "as_run": ["Our DFT code strained the relaxed crystal, in PBE+U."], "by_quantity": ["bulk modulus: PBE+U, Hill's mean"], "in_general": "The cell is strained slightly along each independent direction, its atoms are relaxed, and the elastic constants are read from the stresses, in the ground state's own method and magnetic order. The moduli are Hill's means for a dense polycrystal at 0 K. They say how a perfect crystal gives at first, and nothing of when it yields or breaks. Our DFT code, VASP or ABINIT gives the forces and stresses, and our own scripts fit the constants to them. Outside our DFT code they also relax the atoms, and they correct VASP's stress for its cutoff."}, "notes": ["Our DFT code strained the relaxed crystal, in PBE+U."], "values": {"bulk_modulus_in_GPa": 168, "shear_modulus_in_GPa": 67, "Young's_modulus_in_GPa": 176}, "structure": {"cell": {"a": 2.973, "c": 18.2}, "sites": [["Pd", "3a", 0, 0, 0], ["Cr", "3b", 0, 0, 0.5], ["O", "6c", 0, 0, 0.1108]], "relaxed_in": "PBE+U (U = 2.8 eV on Cr)", "starting_structure": "a calculated one from the Materials Project"}, "notes_on_the_results": {"notes": ["Elastic constants in GPa (atoms relaxed under strains of about 2%, x along a and y in the plane of a and b, averaged over magnetic domains): C₁₁ = 228, C₁₂ = 93.7, C₁₃ = 121, C₃₃ = 481, C₄₄ = 46.5, C₁₄ = −5.0.", "A polycrystal, by Hill's mean: bulk modulus 168 GPa, shear modulus 66.5 GPa, Young's modulus 176 GPa, Poisson's ratio 0.32."]}, "run_times": {"this_calculation": ["Our DFT code, PBE+U relaxation in a fixed cell for the elastic constants, 9 runs (16 atoms, 810 k-points, spin-polarised): from 60 s (2 steps) to 7.7 min (5 steps) on 16 vCPUs (AMD EPYC), summing to 32 min."]}}